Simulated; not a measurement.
{"formula": "LaVSi3", "space_group": "P6_3/mmc", "property": "orbital make-up of the electronic states", "method": {"name": "r²SCAN, with Löwdin's projections of the states", "program": "our DFT code", "known_error": "In our tests on 61 crystals, our DFT code and VASP agreed within 0.05 eV on a centre and 1 point on a share nine times in ten, but another choice of orbitals often changes a share by 10 to 60% of itself, and typically moves a centre by 0.1 eV, or by 0.3 for an early metal's d and 0.7 for a metal's p."}, "notes": ["Our DFT code projects the states on free atoms' orbitals, made orthogonal by Löwdin's method, and our own script averages over energy, so counts and shares are approximate.", "A shell's centre is the mean energy of the middle 80% of its filled states, over all its element's atoms, and its marks are the means around their 10% and 90% points. Its count includes its share of the bonds, so a formally empty shell has one too.", "Energies are from the Fermi level, and states are counted down to −12 eV, or −17 for La 5d, V 3d and Si 3p. A shell may have gaps between its marks, so its centre is a mean and needn't be a level. Weight in a distant band can pull a mark far out, and the centre too.", "Densities of states are of both spins, and are converged to about 5%, except beside narrow peaks and in dips. Those at the Fermi level are averaged over about 0.1 eV, so beside a steep edge they take in its tail.", "The rest of the states lies in shells that aren't named, such as most elements' outer s, or in no orbital, as between the atoms. Most metals' empty p shells aren't projected on, so their neighbours' counts and shares take in part of that weight.", "The d shell of La is wide enough to take in part of the neighbours' states, so its weight in the filled states and at the Fermi level can be too high.", "The f shell of La is empty in the free atom, so its count is mixed in from other states, and its weight in the filled states and at the Fermi level depends much on the projection."], "caution": "The crystal's structure or ground state is in some doubt; see the notes after the results.", "structure": {"cell": {"a": 6.089, "c": 5.701}, "sites": [["La", "2c", "1/3", "2/3", 0.25], ["V", "2a", 0, 0, 0], ["Si", "6h", 0.7998, 0.5996, 0.25]], "relaxed_in": "r²SCAN", "starting_structure": "a calculated one from the Alexandria database"}, "values": {"filled_shells": {"La 5d": {"electrons_per_atom": 2.3, "centre_eV": -3.53, "lower_mark_eV": -8.2, "upper_mark_eV": -1.1}, "La 4f": {"electrons_per_atom": 0.3, "centre_eV": -1.66, "lower_mark_eV": -5.3, "upper_mark_eV": -0.3}, "V 3d": {"electrons_per_atom": 4.0, "centre_eV": -1.67, "lower_mark_eV": -4.2, "upper_mark_eV": -0.4}, "Si 3p": {"electrons_per_atom": 2.8, "centre_eV": -3.21, "lower_mark_eV": -8.1, "upper_mark_eV": -1.1}}, "states_at_the_fermi_level_per_eV_per_atom": 0.15, "mean_states_per_eV_per_atom_in_ranges_from_the_fermi_level": {"−1.5 to 0 eV": 0.59, "−0.3 to 0 eV": 0.39, "0 to 0.3 eV": 0.16, "0 to 1.5 eV": 0.49}, "shares_at_the_fermi_level_percent": {"V 3d": 56, "Si 3p": 25, "La 5d": 10, "La 4f": 4, "the rest": 5}, "states_at_the_fermi_level_per_eV_per_atom_of_its_element": {"La 5d": 0.076, "La 4f": 0.028, "V 3d": 0.42, "Si 3p": 0.062}}, "ground_state": {"method": "r²SCAN", "program": "our DFT code", "energy_above_hull_meV_per_atom": 29, "magnetic_order": "antiferromagnetic"}, "notes_on_the_results": {"notes": ["Within 1.5 eV of the Fermi level the density of states, per eV and atom and averaged over about 0.1 eV, is highest (0.99) at −1.10 eV. It stays above half of that from −1.68 to −0.83 eV, which reaches beyond those 1.5 eV. Within 1.5 eV of the Fermi level it is lowest (0.13) at +0.05 eV.", "The remaining notes are on the crystal's structure and ground state.", "Only some starts reach its moments, and DFT often gives such a metal moments that the real one lacks, so this one's may not be real."]}, "run_times": {"this_property": ["Our DFT code, r²SCAN single point with density of states (10 atoms, 294 k-points, 2,028-point k-mesh for the density of states, spin-polarised): 30 s on 16 vCPUs (AMD EPYC)."]}}